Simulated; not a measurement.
{"formula": "Sr2CaPt4Ga3", "space_group": "P-4m2", "property": "plasma frequency and Fermi velocity", "method": {"name": "r²SCAN", "program": "The DFT code and BoltzTraP2 26.3.1", "known_error": "In our tests on 28 metals, its plasma frequencies missed the measured ones by 13% in the median and were mostly too high, most of all in the magnets Fe and FeSn, at 1.7 and 2.6 times the measured."}, "notes": ["BoltzTraP2 interpolated the bands from 616 irreducible k-points. The sums over the Fermi surface are at 300 K, without spin–orbit coupling. The plasma frequency is Drude's, unscreened. All electrons are taken to have one mean free path λ, which isn't calculated. Correlations that make electrons heavier are left out."], "values": {"plasma_frequency_eV": 3.95, "rms_fermi_velocity_1e5_m_per_s": 5.1, "resistivity_times_mean_free_path_1e-16_ohm_m2": 17.1, "lowest_plasma_frequency_eV": 3.44, "highest_plasma_frequency_eV": 4.19, "resistivity_times_mean_free_path_along_best_axis_1e-16_ohm_m2": 14.7, "resistivity_times_mean_free_path_along_worst_axis_1e-16_ohm_m2": 25.1}, "structure": {"cell": {"a": 4.372, "c": 11.059}, "sites": [["Sr", "2g", 0, 0.5, 0.2691], ["Ca", "1a", 0, 0, 0], ["Pt", "1c", 0.5, 0.5, 0.5], ["Pt", "1d", 0, 0, 0.5], ["Pt", "2g", 0, 0.5, 0.8447], ["Ga", "1b", 0.5, 0.5, 0], ["Ga", "2g", 0, 0.5, 0.6161]], "relaxed_in": "r²SCAN", "starting_structure": "a calculated one from the Alexandria database"}, "ground_state": {"method": "r²SCAN", "program": "dft", "energy_above_hull_meV_per_atom": 60, "magnetic_order": "none"}, "notes_on_the_results": {"notes": ["The plasma frequency is 4.19 eV in the ab plane and 3.44 along c, with a root mean square of 3.95. On their own k-mesh, these sums have 0.49 states per eV and atom at the Fermi level.", "The resistivity times λ is 14.7 × 10⁻¹⁶ Ω m² in the ab plane and 25.1 along c, with a harmonic mean of 17.1."]}, "run_times": {"this_property": ["r²SCAN single point with band energies (10 atoms, 200 k-points, bands at 50 k-points): 23 s on 4 vCPUs (AMD EPYC).", "r²SCAN single point with band energies, 6 runs (10 atoms, 200 k-points): from 15 s (bands at 105 k-points) to 37 s (bands at 320 k-points) on 16 vCPUs (AMD EPYC), summing to 3.0 min.", "BoltzTraP2, band interpolation and Boltzmann transport, 4 runs (10 atoms, 9 bands): from 5 s (50 irreducible k-points) to 9 s (616 irreducible k-points) on 4 vCPUs (AMD EPYC), summing to 26 s.", "Together these used 51 vCPU-minutes."]}}